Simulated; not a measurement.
{"formula": "Sr2ZnWO6", "space_group": "P2_1/c", "property": "electronic permittivity and Born charges", "method": {"name": "HSE06 perturbation theory, with the ions held, on the structure from r²SCAN", "program": "dft", "known_error": "In our tests of HSE06 on 19 crystals without moments, the electronic permittivity was typically 2% from the measured one, and at worst 35% too low."}, "notes": ["Those differ slightly, which adds to the error of any difference between the runs, and can by itself fail a check.", "The indices and the reflectance, at normal incidence, hold well below the gap and above the vibrations, and the polarisability is by Clausius and Mossotti's relation. A single permittivity is a mean over directions, and the single index and the reflectance follow from the mean electronic permittivity. The principal indices are listed lowest first, and the birefringence is their spread.", "Tensors have x along a and y in the plane of a and b, and a Born tensor is that of the atom at its site's listed position, with a row for each direction of the field. An element's sites are numbered in the structure's order.", "The structure's stability wasn't tested in HSE06.", "The values leave out spin–orbit coupling.", "The remaining notes are on the crystal's structure and ground state.", "In a wide-gap oxide of Ti, V, Nb, Ta, Mo or W, the gap in r²SCAN is typically 0 to 15% below the measured edge of absorption, by our tests.", "With spin–orbit coupling a gap in r²SCAN is usually too narrow, so it needn't be nearer the real one than the gap without."], "caution": "Some of these results are doubtful; see the notes after them.", "structure": {"cell": {"a": 5.627, "b": 5.607, "c": 9.713, "beta": 125.35}, "sites": [["Sr", "4e", 0.2524, 0.017, 0.7495], ["Zn", "2a", 0, 0, 0], ["W", "2d", 0.5, 0, 0.5], ["O", "4e", 0.2077, 0.0063, 0.2609], ["O", "4e", 0.2666, 0.7173, 0.0273], ["O", "4e", 0.3125, 0.2373, 0.0279]], "relaxed_in": "r²SCAN", "starting_structure": "a measured one from the Crystallography Open Database"}, "values": {"electronic_permittivity": 4.15, "refractive_index": 2.04, "principal_refractive_indices": [2.034, 2.035, 2.042], "birefringence": 0.008, "reflectance_below_the_gap": 0.117, "electronic_polarisability_Å3_per_formula_unit": 15.3, "electronic_permittivity_tensor": [[4.17, 0, -0.01], [0, 4.14, 0], [-0.01, 0, 4.15]], "born_charges_e": [{"site": "Sr", "mean": 2.55, "tensor": [[2.59, -0.09, -0.08], [-0.1, 2.54, 0.03], [0.06, 0.06, 2.53]]}, {"site": "Zn", "mean": 3.08, "tensor": [[3.09, -0.14, 0.24], [0.13, 3.06, 0], [-0.22, 0.02, 3.08]]}, {"site": "W", "mean": 7.23, "tensor": [[7.25, -0.06, -0.07], [-0.03, 7.19, -0.06], [-0.01, -0.01, 7.24]]}, {"site": "O1", "mean": -2.57, "tensor": [[-1.87, 0, -0.37], [-0.03, -1.74, 0.06], [-0.38, 0.07, -4.09]]}, {"site": "O2", "mean": -2.56, "tensor": [[-3.16, 1.13, 0.18], [1.15, -2.73, -0.19], [0.22, -0.14, -1.8]]}, {"site": "O3", "mean": -2.57, "tensor": [[-2.73, -1.13, 0.18], [-1.17, -3.19, 0.25], [0.21, 0.21, -1.8]]}]}, "ground_state": {"method": "r²SCAN", "program": "dft", "energy_above_hull_meV_per_atom": 0, "magnetic_order": "none"}, "notes_on_the_results": {"notes": ["The field's k-mesh was a little too coarse. So HSE06's response is corrected by two thirds of the change that r²SCAN shows from that mesh to a converged one, since HSE06's electronic permittivity changed by about that share in our tests. Uncorrected, the mean electronic permittivity is 4.09."]}, "run_times": {"this_property": ["HSE06 single point (20 atoms, 12 k-points): 16 s on 16 vCPUs (AMD EPYC).", "HSE06 DFPT permittivity and Born charges with their ground state (20 atoms, 12 k-points): 8.9 min on 16 vCPUs (AMD EPYC).", "r²SCAN DFPT permittivity and Born charges with their ground state (20 atoms, 12 k-points): 52 s on 16 vCPUs (AMD EPYC).", "r²SCAN DFPT permittivity and Born charges with their ground state (20 atoms, 36 k-points, further k-points of its own for the field's response): 20 s on 16 vCPUs (AMD EPYC).", "Together these used 2.8 vCPU-hours."]}}